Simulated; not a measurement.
{"formula": "K4NaNp3O12", "space_group": "I4/mmm", "property": "magnetic ordering temperature, exchange couplings and magnons", "method": {"name": "r²SCAN+U (U = 1 eV on Np) fit to collinear orders' energies, with a classical Monte Carlo", "program": "The DFT code and UppASD 6.0.2", "known_error": "Our tests had too few crystals with such spins to give its error."}, "notes": ["These values belong to the calculated collinear order, which may well not be the real one, and another order would have others.", "The couplings are from the energies of collinear orders, with the relaxed crystal held. 13 runs were made, in cells of up to 40 atoms. The k-meshes have 18 to 27 points.", "The Curie–Weiss temperature is much rougher than an ordering temperature, and can have the wrong sign where couplings compete.", "With the same couplings, quantum spins S would have mean-field and Curie–Weiss temperatures (S + 1)/S times as large as these classical ones.", "With a U the couplings and magnons may still be too strong. Classical spins order too low, which can hide that in the temperature.", "An element's sites are numbered as they come in the structure.", "The remaining notes are on the crystal's structure and ground state.", "The ground state's moments on neptunium are the spins alone, without the orbital moments that spin–orbit coupling brings. The real moments on neptunium, and their order, may be quite different, or they may vanish.", "With spin–orbit coupling a gap in r²SCAN+U is usually too narrow, so it needn't be nearer the real one than the gap without.", "r²SCAN+U can choose the wrong magnetic order, or give one to a crystal that really has none.", "With a U, an order of the f orbitals can distort a crystal far more than it really does."], "values": {"neel_temperature_K": null}, "structure": {"cell": {"a": 8.565, "c": 8.555}, "sites": [["K", "8f", 0.25, 0.25, 0.25], ["Na", "2a", 0, 0, 0], ["Np", "2b", 0, 0, 0.5], ["Np", "4c", 0, 0.5, 0], ["O", "4d", 0, 0.5, 0.25], ["O", "4e", 0, 0, 0.2816], ["O", "8i", 0.2817, 0, 0], ["O", "8j", 0.2569, 0.5, 0]], "relaxed_in": "r²SCAN+U (U = 1 eV on Np)", "starting_structure": "a calculated one from the Alexandria database"}, "ground_state": {"method": "r²SCAN+U", "program": "dft", "energy_above_hull_meV_per_atom": 0, "magnetic_order": "antiferromagnetic"}, "notes_on_the_results": {"notes": ["Because of the f moments of Np, none of the figures below is given as a value.", "They are fitted to E = −Σ J e·e over pairs of unit vectors, so a positive J favours parallel spins. There are 6 couplings, out to 8.6 Å, which take in those of longer bonds. Of the couplings, 1 is too small to tell from none, and taken as none. The fit misses the energies by 0.00 meV per spin, where those energies span 8.3 meV per spin. The spins are Np2 1.0 μB, by the orders' net moments. Spin–orbit coupling is left out, and the functional describes the f moments of Np badly, so what follows may be far from the truth.", "The chief couplings in meV, each with the first atom's number of such neighbours and how their spins lie: Np2–Np2 −4.05 (2 at 4.28 Å, opposed), −0.04 (4 at 6.06 Å, opposed), 0.00 (8 at 7.41 Å, parallel), +0.09 (2 at 8.56 Å, parallel), +0.01 (2 at 8.56 Å, parallel).", "All of one atom's couplings add up to: Np2 +8.44 meV. In such a sum each counts as positive where it favours this order. In the model, parallel spins lie 8.2 meV per spin above this order, with the structure held.", "In the model this order is stable against every small turn, so no spiral, canting or other order lies lower.", "In a classical Monte Carlo (UppASD) it orders at 8.9 K, against 33 K in mean field. The Curie–Weiss temperature is −31 K for these classical spins.", "Magnons, by UppASD's linear spin-wave theory without anisotropy: their band is 17 meV wide, and long waves travel at 11 km/s in the fastest direction and 2.6 in the slowest.", "The remaining notes are on the crystal's structure and ground state.", "The crystal's relaxation began in space group Im-3m with 20 atoms in the primitive cell, and didn't keep that symmetry."]}, "run_times": {"this_property": ["r²SCAN+U single point, 2 runs (20 atoms, 3×3×3 k-mesh, spin-polarised): 54 to 73 s each on 4 vCPUs (Intel Xeon).", "r²SCAN+U single point, 11 runs (40 atoms, spin-polarised): from 18 s (3×3×3 k-mesh) to 1.7 min (18 k-points) on 16 vCPUs, summing to 12 min.", "UppASD, classical Heisenberg Monte Carlo temperature scan with the model's ground state and spin waves (2 spins and 18 couplings per cell, supercells of some thousands of spins): 16 s on 16 vCPUs (AMD EPYC).", "Together these used 3.3 vCPU-hours."]}}